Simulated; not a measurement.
{"title": "Selective deposition: Mo(cht)(CO)₃ [tricarbonyl(cycloheptatriene)molybdenum] on a layer of the inhibitor BuPO₃H₂ [butylphosphonic acid] on amorphous SiO₂ with 4.1 OH per nm²", "layer": {"each_molecule_binds_by": "BuPO₃H₂ + OH* → PC₄H₁₀O₃* + H₂O", "molecules_in_the_full_cell": 5, "molecules_per_nm2": 3.4, "note": "The layer is taken as given here, whether or not it would form and last at a process's temperature."}, "notation": "A star marks what is bound to the surface, and an inhibitor's group is written as its formula in square brackets.", "series": [{"series": "Selective deposition: Mo(cht)(CO)₃ [tricarbonyl(cycloheptatriene)molybdenum] on a layer of BuPO₃H₂ [butylphosphonic acid] on each surface", "what_changes": "the surface"}, {"series": "Selective deposition: each precursor on a layer of BuPO₃H₂ [butylphosphonic acid] on amorphous SiO₂ with 4.1 OH per nm²", "what_changes": "the precursor"}, {"series": "Selective deposition: Mo(cht)(CO)₃ [tricarbonyl(cycloheptatriene)molybdenum] on a layer of each inhibitor on amorphous SiO₂ with 4.1 OH per nm²", "what_changes": "the inhibitor"}], "method": {"slab": "The slab was cut from a glass that the learned potential PET-MAD-S 1.6 quenched from the melt, and that r²SCAN+rVV10 relaxed to zero stress. Its lower part is held, and the cut bonds there are capped with H or OH. That potential chose which silanols to condense, and annealed the top, and r²SCAN+rVV10 then chose among several forms. Learned potentials proposed the layer's packing. For this record DFT relaxed all but the 34 held atoms of the slab's 181 (Si₂₉P₅C₂₀H₅₇O₇₀), in a periodic cell of 12.05 by 12.04 Å at 91° (1.45 nm²) that is 32.5 Å high. Those atoms and that height are the full layer's.", "dft": "Plane-wave PAW DFT, with a cutoff of 540 eV (around which the plane waves fade out), the Γ point alone, Gaussian smearing of 0.01 eV and a dipole correction. Each gas is one molecule in a box, at the same cutoff. Structures were converged on r²SCAN+rVV10's own forces, to 0.05 eV/Å, or at worst 0.1, unless a doubt says otherwise, by our optimiser, in which a learned potential only chooses the next point. Each energy is then a single point with a search for lower electronic states, magnetic ones included. The values in HSE06-D3(BJ), optB88-vdW, rev-vdW-DF2 and ωB97M-V are such single points on r²SCAN+rVV10's structures, and not those methods' own minima or saddles.", "search": "The structures were proposed by the potential PET-MAD (PET-MAD-S 1.6, learned from r²SCAN without spin), with D3(BJ) added. For binding, the whole precursor was dropped on the layer from up to 28 starts, and the lowest were briefly annealed with the layer. A reaction's own start counts as bound too, unless the potential's way in to it has a hump that would hinder it. A lower start behind such a hump is noted, or listed as a reaction if it binds by over 1.8 eV. Each search's energies count from the lowest, in DFT, of a few forms of the layer alone, among them any lower one that it had itself made. These reactions were searched, unless a note says otherwise: the sort that is fastest on the clean face and up to two others, at the roomiest places that the layer leaves, and the likeliest of a few sorts of attack on the inhibitor. For each, the precursor was lowered into the layer from up to 28 starts, held with its bonds half made, and annealed. The lowest structures were climbed to saddles, or scanned along those bonds. Where the top was low, the precursor was also drawn back out by stages, to look for a higher point on its way in. DFT then converged the best path's top and its products, but didn't follow the path between them. A saddle has a negative curvature in DFT along the reacting bonds, and may have soft unstable motions besides. Where none was reached, the top is a structure that springs held, without the springs' energy, which can lie above or below the true saddle. Where the way in has a top too, the values are for the one whose free energy at 500 K is estimated to be higher, and each rate takes whichever is higher by its own method and temperature. A second learned potential also annealed some of the best structures, and its structure is used where DFT found that clearly lower. Where that had lowered a saddle much, its products were also relaxed from there, and are given if they're clearly lower. A lower pose or path, or another reaction altogether, may exist.", "states": "All of these are r²SCAN+rVV10's, unless a key names another method. An atom's number is its place in the cell, and a bonded neighbour is any atom within about 1.3 times the sum of the covalent radii, which at a saddle can be a mere contact. Energies count from the surface before the step, with any arriving gas far away. A slab's gap and edges are those of the whole thin slab at its k-points, surface states and underside included, so they aren't the material's own. The dipole is the whole cell's, and is positive where its positive end is on top. The room above a site is the mean distance to the inhibitors' nearest heavy atom from points 1.5, 3 and 4.5 Å above it, each counted up to 6 Å. Positions are those of the precursor and the atoms that hold it, with the vacuum along +z.", "rates": "Rates are by transition-state theory, from each named method's energies on r²SCAN+rVV10's structures, with a value for each temperature. The spread is the range of the methods' logarithms. rev-vdW-DF2 and optB88-vdW are close kin, so their agreement shows little. Gases are ideal, with their translation, rigid rotation, symmetry number and spin. Calculated vibrations are r²SCAN+rVV10's harmonic ones, of the whole molecule and of the surface's light atoms that it engages. A small imaginary one counts as real, and any under 50 cm⁻¹ is raised to that. Estimated vibrations come from a rule of ours, which turns a gas's rigid motions into soft vibrations and is fitted to calculated ones, so their prefactors are only typical ones. On 919 calculated states, most of them outside that fit, it misses the free energy's thermal part by 12% on average (about 13-fold in a rate at 280 °C), and by far more with bulky ligands, so it's shifted to match a like calculated state where there is one. For a bulky precursor that is bonded or reacting on an insulator's layer, that shift instead comes from fits of ours to how tightly its structure is held, made on about 4,000 calculated states. With each face left out in turn, they miss those states' thermal part by 5% on average (about threefold in a rate at 250 °C). They're less sure in the most crowded states, and at a top that is no saddle. Every site is taken to cover 0.2 nm², to match the calculated one, to ignore its neighbours and to trap each molecule that strikes it while it's empty. Desorption follows from that by detailed balance. “At once” marks a constant over kT/h, about 10¹³ s⁻¹, where this theory fails and no spread is given. A reaction's rate is how fast an unreacted site is converted for good, if that were its only reaction. A product can fall back until its by-product leaves, or until a further step uses it up, which is assumed to take a second. Only the time that a site spends unreacted is counted, so a rate can exceed that step's. The rate includes the wait for a molecule, so it can't exceed the collisions, and methods that all reach that limit may still differ on the barrier. Tunnelling, other conformers and a weakly bound molecule's free gliding are left out, so the spread isn't the whole error. These are single steps on an ideal face, and not rates of growth."}, "known_errors": ["This method's transition states missed our check against measurements: r²SCAN+rVV10 put 18 of 19, mostly of small molecules on silicon and metals, lower against the gas than experiments do, and was off by 0.38 eV on average (76% of their mean size, or 3.7 decades in a rate at 250 °C), and rev-vdW-DF2 by 0.30 eV (59%). A second check judged r²SCAN+rVV10's mean errors by pass marks that we fixed beforehand. Its measurements are mostly of small molecules, and its desorptions mostly of weakly bound ones, near 200 K. The 55 free-energy barriers to desorption from metals were 22% off, mostly too high, which passes, but is no better than guessing one value for all (rev-vdW-DF2 was 30% off, mostly too low, and misses). Without Au and Ag r²SCAN+rVV10's error is 32%, which would miss. The 31 on bare oxides and graphite were 18% off, which passes (rev-vdW-DF2 was 29% off, and misses). The 20 prefactors of desorption were 1.5 decades off, mostly too high, which only just passes, but is no better than guessing one value for all. The 16 free-energy barriers to a first reaction on metals were 26% off, mostly too low, which misses (rev-vdW-DF2 was 26% off, mostly too low, and misses). The 14 free-energy barriers to a layer's decomposition on metals were 51% off, mostly too high, which misses, and is no better than guessing one value for all (rev-vdW-DF2 was 50% off, and misses). The worst was four times too high, in a perfect layer that left its fragments no free site, and 3 more layers gave no value. The 10 chances that a precursor reacts at a collision were 4.2 decades off, too high in 8, which misses, and is no better than guessing one value for all (rev-vdW-DF2 was 4.0 decades off, too high in 8, and misses). About half of those references are our estimates from the dose that saturates a face, whereas the calculation is for its best site. The 12 chances that H₂ or CH₄ reacts at a collision with a metal were 1.6 decades off, too high in 12, which passes (rev-vdW-DF2 was 1.0 decades off, too high in 10, and passes). The 43 full layers' densities were 27% off, which misses. On metals the outcome was right for 42 of 43 molecules that react on heating, and 18 of 27 that leave whole, which misses. Another 5 of its slowest cases hadn't ended. No rate was checked for a precursor of Mo, Ru or Hf, on a native oxide, or for any precursor on a layer.", "The layer is one packing in a small periodic cell, on an ideal slab, and a missing molecule repeats in every cell. A real layer has a range of gaps, and boundaries and dirt, and can spread aside to make room. A co-reactant can also change it, as by hydrolysing a silane's remaining ligands. So these numbers don't say whether a real film grows. No barrier in a layer has been checked against a measurement.", "Forty cases on layers were searched again, from another seed and with twice the effort. In r²SCAN+rVV10, 76 bound states moved by 0.06 eV on average (5% of the binding), and three were lower by 0.2 to 0.9 eV. 126 reactions' tops moved by 0.15 eV (13% of their mean distance from the gas's level): 12 were lower by 0.2 to 1.3 eV, and 14 higher by 0.2 to 1.0. So the fastest rate at 250 °C moved over a hundredfold on 17 of 75 faces. Both searches share their potentials and their rules for sites, and can miss the same path.", "Outside the rates, energies are electronic ones, extrapolated to no smearing, with no zero-point, thermal or entropy terms and no spin–orbit coupling. They hold for this slab and coverage, and the slab's size wasn't varied for this case.", "These are calculated steps on ideal slabs, and no forecast of whether or where a film grows, even where the methods agree. A rule that we built on such steps called 22 of 50 published cases of selective deposition rightly (44%), where always saying “no selectivity” gets 25.", "The SiO₂ slab isn't in its lowest form. The values here count from the slab as it was prepared, unless they say otherwise."], "doubts": ["This is one patch of 1.5 nm² of one glass, whose sites differ from each other and from other patches'. It has strained small rings, and hollows about 5 Å deep."], "on_the_full_layer": {"the_layer_alone": {"room_above_the_roomiest_site_Å": 3.1, "gap_eV": {"r²SCAN+rVV10": 5.39, "HSE06-D3(BJ)": 6.38}, "band_edges_from_the_vacuum_eV": {"r²SCAN+rVV10": {"highest_filled": -7.12, "lowest_empty": -1.73}, "HSE06-D3(BJ)": {"highest_filled": -7.87, "lowest_empty": -1.49}}, "dipole_e_Å": -0.38}, "binding": {"value": {"quantity": "adsorption energy of the whole precursor, which is negative where it binds", "eV": {"r²SCAN+rVV10": -0.76, "HSE06-D3(BJ)": -0.78, "optB88-vdW": -0.98, "rev-vdW-DF2": -0.68, "ωB97M-V": -0.82}, "agreement": "The slab's 5 methods with dispersion agree on the sign, and span 0.30 eV, or 39% of r²SCAN+rVV10's value."}, "held_by": "no bond or hydrogen bond, going by distances", "shortest_distances_Å": {"its H to an inhibitor's O": 2.38}, "height_of_its_Mo_above_the_undisturbed_layer's_highest_heavy_atom_Å": 0.4, "bader_charge_of_the_bound_molecule_e": -0.01}, "reactions": [{"sort": "addition of the face's O–H to its cht ligand and its Mo", "equation": "O–H* + Mo(cht)(CO)₃ → O–Mo(CO)₃(cht·H)*", "outcome": "DFT converged a saddle. On the way in between the inhibitors, the potential found no hump that lay above both its own top of the reaction and a level 1.1 eV under the gas.", "doubts": ["Some of these results are doubtful; see the notes after them."], "values": [{"quantity": "energy of the saddle, from the layer and the gas apart", "eV": {"r²SCAN+rVV10": 2.1, "HSE06-D3(BJ)": 2.3, "optB88-vdW": 1.81, "rev-vdW-DF2": 2.32, "ωB97M-V": 2.28}, "agreement": "The slab's 5 methods with dispersion agree on the sign, and span 0.51 eV, or 24% of r²SCAN+rVV10's value."}, {"quantity": "barrier, from the bound precursor to the saddle", "eV": {"r²SCAN+rVV10": 2.86, "HSE06-D3(BJ)": 3.08, "optB88-vdW": 2.79, "rev-vdW-DF2": 3.0, "ωB97M-V": 3.1}, "agreement": "The slab's 5 methods with dispersion span 0.31 eV, or 11% of r²SCAN+rVV10's value."}, {"quantity": "that top less the same reaction's on the clean face, each from its own reactants apart, in its own cell and at its own best site, which needn't be the same one", "eV": {"r²SCAN+rVV10": 2.05, "HSE06-D3(BJ)": 2.33, "optB88-vdW": 2.07, "rev-vdW-DF2": 2.27, "ωB97M-V": 2.25}, "agreement": "The slab's 5 methods with dispersion agree on the sign, and span 0.28 eV, or 14% of r²SCAN+rVV10's value."}, {"quantity": "reaction energy with all the products on the surface, from the layer and the gas apart", "eV": {"r²SCAN+rVV10": 1.09, "HSE06-D3(BJ)": 1.34, "optB88-vdW": 0.84, "rev-vdW-DF2": 1.45, "ωB97M-V": 0.94}, "agreement": "The slab's 5 methods with dispersion agree on the sign, and span 0.61 eV, or 56% of r²SCAN+rVV10's value."}], "states": [{"state": "the reaction's top", "energy_eV": 2.1, "lengths_Å": {"H91–C184": 1.41, "Mo182–O90": 2.8, "O90–H91": 1.3, "Mo182–C184": 2.33}, "height_of_its_Mo_above_the_undisturbed_layer's_highest_heavy_atom_Å": -3.8, "other_changes_among_the_surface's_own_bonds": "Si71–O134 and O152–H163 formed, and H109–O152 parted", "bonded_neighbours_Å": {"O90": "Si72 1.58", "H91": "Mo182 2.13", "C184": "H192 1.10, C185 1.45, C183 1.52, Mo182 2.33"}, "bader_charges_e": {"O90": -1.51, "H91": 0.43, "Mo182": 1.49, "C184": -0.33}, "gap_eV": {"r²SCAN+rVV10": 1.9, "HSE06-D3(BJ)": 2.58}, "dipole_e_Å": -0.03}, {"state": "the products on the surface", "energy_eV": 1.09, "lengths_Å": {"H91–C184": 1.12, "Mo182–O90": 2.24, "O90–H91": 2.78, "Mo182–C184": 2.63}, "height_of_its_Mo_above_the_undisturbed_layer's_highest_heavy_atom_Å": -4.4, "other_changes_among_the_surface's_own_bonds": "Si71–O134 formed", "bonded_neighbours_Å": {"O90": "Si72 1.58, Mo182 2.24", "H91": "C184 1.12, Mo182 2.17"}, "bader_charges_e": {"O90": -1.55, "H91": -0.02, "Mo182": 1.64, "C184": 0.01}, "gap_eV": {"r²SCAN+rVV10": 2.21, "HSE06-D3(BJ)": 2.97}, "dipole_e_Å": 0.19}], "notes_on_the_results": {"doubts": ["Its saddle wasn't followed down to the reactants and the products."]}}, {"sort": "loss of its CO to the gas", "equation": "Mo(cht)(CO)₃ → Mo(cht)(CO)₂* + CO"}, {"sort": "an attack at a lone pair of the inhibitor's O", "equation": "[C₄H₁₀O₃P]* + Mo(cht)(CO)₃ → [C₄H₁₀O₃P]Mo(cht)(CO)₂* + CO", "outcome": "DFT converged a saddle. On the way in between the inhibitors, the potential found no hump that lay above both its own top of the reaction and a level 1.1 eV under the gas.", "doubts": ["Some of these results are doubtful; see the notes after them."], "values": [{"quantity": "energy of the saddle, from the layer and the gas apart", "eV": {"r²SCAN+rVV10": 1.04, "HSE06-D3(BJ)": 1.06, "optB88-vdW": 0.74, "rev-vdW-DF2": 1.24, "ωB97M-V": 0.72}, "agreement": "The slab's 5 methods with dispersion agree on the sign, and span 0.52 eV, or 50% of r²SCAN+rVV10's value."}, {"quantity": "barrier, from the bound precursor to the saddle", "eV": {"r²SCAN+rVV10": 1.8, "HSE06-D3(BJ)": 1.84, "optB88-vdW": 1.71, "rev-vdW-DF2": 1.93, "ωB97M-V": 1.54}, "agreement": "The slab's 5 methods with dispersion span 0.39 eV, or 22% of r²SCAN+rVV10's value."}, {"quantity": "reaction energy with all the products on the surface, from the layer and the gas apart", "eV": {"r²SCAN+rVV10": 0.63, "HSE06-D3(BJ)": 0.64, "optB88-vdW": 0.33, "rev-vdW-DF2": 0.85, "ωB97M-V": 0.12}, "agreement": "The slab's 5 methods with dispersion agree on the sign, and span 0.73 eV, or 116% of r²SCAN+rVV10's value."}, {"quantity": "reaction energy with its last product in the gas, from the layer and the gas apart", "eV": {"r²SCAN+rVV10": 0.9, "HSE06-D3(BJ)": 0.92, "optB88-vdW": 0.68, "rev-vdW-DF2": 1.1, "ωB97M-V": 0.41}, "agreement": "The slab's 5 methods with dispersion agree on the sign, and span 0.69 eV, or 77% of r²SCAN+rVV10's value."}], "states": [{"state": "the reaction's top", "energy_eV": 1.04, "lengths_Å": {"Mo182–O99": 2.31, "Mo182–C198": 2.81}, "height_of_its_Mo_above_the_undisturbed_layer's_highest_heavy_atom_Å": -1.9, "bonded_neighbours_Å": {"O99": "P96 1.50, Mo182 2.31", "Mo182": "C200 1.89, C202 1.95, C188 2.24, C189 2.25, C187 2.31, C186 2.42, O99 2.31", "C198": "O199 1.13"}, "bader_charges_e": {"O99": -1.53, "Mo182": 1.41, "C198": 1.14}, "gap_eV": {"r²SCAN+rVV10": 2.04, "HSE06-D3(BJ)": 2.82}, "dipole_e_Å": -0.79}, {"state": "the products on the surface", "energy_eV": 0.63, "lengths_Å": {"Mo182–O99": 2.33, "Mo182–C198": 4.17}, "height_of_its_Mo_above_the_undisturbed_layer's_highest_heavy_atom_Å": -2.1, "bonded_neighbours_Å": {"O99": "P96 1.50, Mo182 2.33", "Mo182": "8 C at 1.91 to 2.54, O99 2.33", "C198": "O199 1.13"}, "bader_charges_e": {"O99": -1.53, "Mo182": 1.38, "C198": 1.21}, "gap_eV": {"r²SCAN+rVV10": 2.2, "HSE06-D3(BJ)": 2.9}, "dipole_e_Å": -0.79}, {"state": "the surface without what leaves", "energy_eV": 0.9, "lengths_Å": {"Mo182–O99": 2.33}, "height_of_its_Mo_above_the_undisturbed_layer's_highest_heavy_atom_Å": -2.1, "bonded_neighbours_Å": {"O99": "P96 1.50, Mo182 2.33", "Mo182": "8 C at 1.91 to 2.55, O99 2.33"}, "bader_charges_e": {"O99": -1.53, "Mo182": 1.38}, "gap_eV": {"r²SCAN+rVV10": 2.16, "HSE06-D3(BJ)": 2.87}, "dipole_e_Å": -0.79}], "notes_on_the_results": {"doubts": ["Its saddle wasn't followed down to the reactants and the products."]}}], "rates": {"celsius": [150, 250, 350], "gas_pressure_Pa": 10, "log10_collisions_with_a_site_per_second": [4.2, 4.1, 4.1], "the_whole_molecule": {"vibrations": "estimated", "entropy_of_adsorption_J_per_mol_K_at_250_C_and_1_bar": -192, "desorption": {"log10_prefactor_per_second_at_250_C": 17.9, "arrhenius_activation_energy_eV_at_250_C": {"r²SCAN+rVV10": 0.53, "optB88-vdW": 0.75, "HSE06-D3(BJ)": 0.56, "ωB97M-V": 0.6}, "log10_rate_constant_per_second": {"r²SCAN+rVV10": [11.5, 12.8, "at once"], "rev-vdW-DF2": [12.4, "at once", "at once"], "optB88-vdW": [9.0, 10.7, 11.8], "HSE06-D3(BJ)": [11.3, 12.6, "at once"], "ωB97M-V": [10.8, 12.2, 13.1], "spread": [3.4, null, null]}}, "log10_share_of_sites_taken_if_it_did_not_react": {"r²SCAN+rVV10": [-7.4, -8.6, -9.5], "rev-vdW-DF2": [-8.2, -9.4, -10.1], "optB88-vdW": [-4.8, -6.5, -7.7], "HSE06-D3(BJ)": [-7.1, -8.4, -9.3], "ωB97M-V": [-6.6, -8.0, -9.0], "spread": [3.4, 2.9, 2.4]}}, "reactions": [{"equation": "O–H* + Mo(cht)(CO)₃ → O–Mo(CO)₃(cht·H)*", "note": "By r²SCAN+rVV10 at 150 °C its product mostly falls back, so its rate rests on the assumed further step, and would be higher if that is quicker.", "vibrations": "estimated", "over_its_transition_state_from_the_bound_molecule": {"log10_prefactor_per_second_at_250_C": 12.6, "log10_rate_constant_per_second": {"r²SCAN+rVV10": [-19.1, -13.0, -8.9], "rev-vdW-DF2": [-20.8, -14.4, -10.1], "optB88-vdW": [-18.2, -12.3, -8.3], "HSE06-D3(BJ)": [-21.7, -15.2, -10.7], "ωB97M-V": [-21.9, -15.3, -10.8], "spread": [3.7, 3.0, 2.5]}}, "log10_rate_per_site_per_second_if_it_were_the_only_reaction": {"r²SCAN+rVV10": [-29.1, -26.4, -24.5], "rev-vdW-DF2": [-33.4, -29.8, -27.4], "optB88-vdW": [-26.1, -24.0, -22.5], "HSE06-D3(BJ)": [-32.2, -28.9, -26.6], "ωB97M-V": [-28.5, -24.9, -23.3], "spread": [7.3, 5.8, 4.9]}}, {"equation": "Mo(cht)(CO)₃ → Mo(cht)(CO)₂* + CO"}, {"equation": "[C₄H₁₀O₃P]* + Mo(cht)(CO)₃ → [C₄H₁₀O₃P]Mo(cht)(CO)₂* + CO, where the inhibitor's group is in square brackets", "vibrations": "estimated", "over_its_transition_state_from_the_bound_molecule": {"log10_prefactor_per_second_at_250_C": 13.2, "arrhenius_activation_energy_eV_at_250_C": {"r²SCAN+rVV10": 1.7, "rev-vdW-DF2": 1.83, "optB88-vdW": 1.62, "HSE06-D3(BJ)": 1.75, "ωB97M-V": 1.45}, "log10_rate_constant_per_second": {"r²SCAN+rVV10": [-7.1, -3.3, -0.6], "rev-vdW-DF2": [-8.7, -4.5, -1.7], "optB88-vdW": [-6.1, -2.4, 0.1], "HSE06-D3(BJ)": [-7.7, -3.7, -1.0], "ωB97M-V": [-4.1, -0.8, 1.4], "spread": [4.6, 3.7, 3.1]}}, "log10_reverse_rate_constant_per_second": {"r²SCAN+rVV10": [8.3, 9.2, 9.8], "rev-vdW-DF2": [8.6, 9.4, 10.0], "optB88-vdW": [8.4, 9.3, 9.9], "HSE06-D3(BJ)": [8.2, 9.1, 9.7], "ωB97M-V": [6.1, 7.4, 8.3], "spread": [2.5, 2.0, 1.7]}, "desorption_of_its_by_product": {"log10_prefactor_per_second_at_250_C": 15.0, "arrhenius_activation_energy_eV_at_250_C": {"r²SCAN+rVV10": 0.21, "optB88-vdW": 0.29, "HSE06-D3(BJ)": 0.22, "ωB97M-V": 0.23}, "log10_rate_constant_per_second": {"r²SCAN+rVV10": [12.5, 13.0, "at once"], "rev-vdW-DF2": [12.8, "at once", "at once"], "optB88-vdW": [11.6, 12.3, 12.7], "HSE06-D3(BJ)": [12.4, 13.0, "at once"], "ωB97M-V": [12.3, 12.8, "at once"], "spread": [1.2, null, null]}}, "log10_chance_that_a_colliding_molecule_reacts_before_it_leaves": {"r²SCAN+rVV10": [-18.7, -16.1, -14.2], "rev-vdW-DF2": [-21.1, -18.0, -15.9], "optB88-vdW": [-15.1, -13.1, -11.8], "HSE06-D3(BJ)": [-19.0, -16.3, -14.4], "ωB97M-V": [-14.9, -13.0, -11.6], "spread": [6.2, 5.0, 4.3]}, "log10_rate_per_site_per_second_if_it_were_the_only_reaction": {"r²SCAN+rVV10": [-14.5, -11.9, -10.1], "rev-vdW-DF2": [-16.9, -13.9, -11.8], "optB88-vdW": [-10.9, -9.0, -7.7], "HSE06-D3(BJ)": [-14.8, -12.1, -10.3], "ωB97M-V": [-10.7, -8.8, -7.5], "spread": [6.2, 5.1, 4.3]}}]}}, "on_the_layer_with_one_molecule_missing": {"doubts": ["Some of these results are doubtful; see the notes after them."], "the_layer_alone": {"room_above_the_roomiest_site_Å": 3.3, "gap_eV": {"r²SCAN+rVV10": 5.56, "HSE06-D3(BJ)": 6.59}, "band_edges_from_the_vacuum_eV": {"r²SCAN+rVV10": {"highest_filled": -7.27, "lowest_empty": -1.71}, "HSE06-D3(BJ)": {"highest_filled": -8.05, "lowest_empty": -1.47}}, "dipole_e_Å": -0.33}, "binding": {"value": {"quantity": "adsorption energy of the whole precursor, which is negative where it binds", "eV": {"r²SCAN+rVV10": -0.64, "HSE06-D3(BJ)": -0.71, "optB88-vdW": -1.03, "rev-vdW-DF2": -0.58, "ωB97M-V": -0.78}, "agreement": "The slab's 5 methods with dispersion agree on the sign, and span 0.45 eV, or 70% of r²SCAN+rVV10's value."}, "held_by": "no bond or hydrogen bond, going by distances", "shortest_distances_Å": {"its H to an inhibitor's O": 2.22}, "height_of_its_Mo_above_the_undisturbed_layer's_highest_heavy_atom_Å": -2.1, "bader_charge_of_the_bound_molecule_e": 0.0}, "reactions": [{"sort": "addition of the face's O–H to its cht ligand and its Mo", "equation": "O–H* + Mo(cht)(CO)₃ → O–Mo(CO)₃(cht·H)*", "outcome": "DFT converged a saddle, which in the learned potential leads from the whole precursor to the products. On the way in between the inhibitors, the potential found no hump that lay above both its own top of the reaction and a level 1.1 eV under the gas.", "values": [{"quantity": "energy of the saddle, from the layer and the gas apart", "eV": {"r²SCAN+rVV10": 0.59, "HSE06-D3(BJ)": 0.66, "optB88-vdW": 0.24, "rev-vdW-DF2": 0.76, "ωB97M-V": 0.62}, "agreement": "The slab's 5 methods with dispersion agree on the sign, and span 0.52 eV, or 88% of r²SCAN+rVV10's value."}, {"quantity": "barrier, from the bound precursor to the saddle", "eV": {"r²SCAN+rVV10": 1.23, "HSE06-D3(BJ)": 1.38, "optB88-vdW": 1.27, "rev-vdW-DF2": 1.34, "ωB97M-V": 1.4}, "agreement": "The slab's 5 methods with dispersion span 0.17 eV, or 14% of r²SCAN+rVV10's value."}, {"quantity": "that top less the same reaction's on the clean face, each from its own reactants apart, in its own cell and at its own best site, which needn't be the same one", "eV": {"r²SCAN+rVV10": 0.54, "HSE06-D3(BJ)": 0.69, "optB88-vdW": 0.5, "rev-vdW-DF2": 0.71, "ωB97M-V": 0.59}, "agreement": "The slab's 5 methods with dispersion agree on the sign, and span 0.21 eV, or 39% of r²SCAN+rVV10's value."}, {"quantity": "reaction energy with all the products on the surface, from the layer and the gas apart", "eV": {"r²SCAN+rVV10": 0.48, "HSE06-D3(BJ)": 0.62, "optB88-vdW": 0.14, "rev-vdW-DF2": 0.76, "ωB97M-V": 0.32}, "agreement": "The slab's 5 methods with dispersion agree on the sign, and span 0.62 eV, or 129% of r²SCAN+rVV10's value."}], "states": [{"state": "the reaction's top", "energy_eV": 0.59, "lengths_Å": {"H91–C168": 1.33, "Mo166–O90": 3.78, "O90–H91": 1.38, "Mo166–C168": 2.56}, "height_of_its_Mo_above_the_undisturbed_layer's_highest_heavy_atom_Å": -3.5, "bonded_neighbours_Å": {"O90": "Si69 1.56", "H91": "C168 1.33", "Mo166": "C182 1.94, C184 1.96, C186 2.01, C169 2.21, C170 2.34, C171 2.48, C168 2.56, O154 2.23", "C168": "H176 1.09, H91 1.33, C169 1.47, C167 1.54, Mo166 2.56"}, "bader_charges_e": {"O90": -1.51, "H91": 0.38, "Mo166": 1.55, "C168": -0.25}, "gap_eV": {"r²SCAN+rVV10": 2.42, "HSE06-D3(BJ)": 3.11}, "dipole_e_Å": -0.04}, {"state": "the products on the surface", "energy_eV": 0.48, "lengths_Å": {"H91–C168": 1.09, "Mo166–O90": 2.48, "O90–H91": 2.23, "Mo166–C168": 3.28}, "height_of_its_Mo_above_the_undisturbed_layer's_highest_heavy_atom_Å": -4.2, "bonded_neighbours_Å": {"O90": "Si69 1.57, Mo166 2.48", "H91": "C168 1.09", "Mo166": "C184 1.92, C182 1.94, C186 2.04, C170 2.38, C169 2.38, C171 2.48, O154 2.21, O90 2.48"}, "bader_charges_e": {"O90": -1.56, "H91": 0.07, "Mo166": 1.62, "C168": 0.06}, "gap_eV": {"r²SCAN+rVV10": 2.09, "HSE06-D3(BJ)": 2.86}, "dipole_e_Å": -0.11}]}, {"sort": "loss of its CO to the gas", "equation": "Mo(cht)(CO)₃ → Mo(cht)(CO)₂* + CO"}, {"sort": "an attack at a lone pair of the inhibitor's O", "equation": "[C₄H₁₀O₃P]* + Mo(cht)(CO)₃ → [C₄H₁₀O₃P]Mo(cht)(CO)₂* + CO", "outcome": "DFT converged a saddle. On the way in between the inhibitors, the potential found no hump that lay above both its own top of the reaction and a level 1.1 eV under the gas.", "doubts": ["Some of these results are doubtful; see the notes after them."], "values": [{"quantity": "energy of the saddle, from the layer and the gas apart", "eV": {"r²SCAN+rVV10": 0.65, "HSE06-D3(BJ)": 0.62, "optB88-vdW": 0.31, "rev-vdW-DF2": 0.7, "ωB97M-V": 0.5}, "agreement": "The slab's 5 methods with dispersion agree on the sign, and span 0.39 eV, or 60% of r²SCAN+rVV10's value."}, {"quantity": "barrier, from the bound precursor to the saddle", "eV": {"r²SCAN+rVV10": 1.29, "HSE06-D3(BJ)": 1.33, "optB88-vdW": 1.34, "rev-vdW-DF2": 1.28, "ωB97M-V": 1.28}, "agreement": "The slab's 5 methods with dispersion span 0.06 eV, or 5% of r²SCAN+rVV10's value."}, {"quantity": "reaction energy with all the products on the surface, from the layer and the gas apart", "eV": {"r²SCAN+rVV10": 0.41, "HSE06-D3(BJ)": 0.28, "optB88-vdW": 0.05, "rev-vdW-DF2": 0.47, "ωB97M-V": 0.04}, "agreement": "The slab's 5 methods with dispersion agree on the sign, and span 0.43 eV, or 105% of r²SCAN+rVV10's value."}, {"quantity": "reaction energy with its last product in the gas, from the layer and the gas apart", "eV": {"r²SCAN+rVV10": 0.52, "HSE06-D3(BJ)": 0.41, "optB88-vdW": 0.19, "rev-vdW-DF2": 0.58, "ωB97M-V": 0.11}, "agreement": "The slab's 5 methods with dispersion agree on the sign, and span 0.47 eV, or 90% of r²SCAN+rVV10's value."}], "states": [{"state": "the reaction's top", "energy_eV": 0.65, "lengths_Å": {"Mo166–O154": 2.31, "Mo166–C182": 2.63}, "height_of_its_Mo_above_the_undisturbed_layer's_highest_heavy_atom_Å": -2.2, "bonded_neighbours_Å": {"O154": "P152 1.48, Mo166 2.31", "Mo166": "8 C at 1.91 to 2.63, O154 2.31", "C182": "O183 1.14, Mo166 2.63"}, "bader_charges_e": {"O154": -1.53, "Mo166": 1.48, "C182": 1.08}, "gap_eV": {"r²SCAN+rVV10": 2.26, "HSE06-D3(BJ)": 2.79}, "dipole_e_Å": -0.93}, {"state": "the products on the surface", "energy_eV": 0.41, "lengths_Å": {"Mo166–O154": 2.2, "Mo166–C182": 4.24}, "height_of_its_Mo_above_the_undisturbed_layer's_highest_heavy_atom_Å": -2.4, "bonded_neighbours_Å": {"O154": "P152 1.48, Mo166 2.20", "Mo166": "8 C at 1.92 to 2.58, O154 2.20", "C182": "O183 1.13"}, "bader_charges_e": {"O154": -1.53, "Mo166": 1.45, "C182": 1.21}, "gap_eV": {"r²SCAN+rVV10": 2.08, "HSE06-D3(BJ)": 2.77}, "dipole_e_Å": -0.96}, {"state": "the surface without what leaves", "energy_eV": 0.52, "lengths_Å": {"Mo166–O154": 2.22}, "height_of_its_Mo_above_the_undisturbed_layer's_highest_heavy_atom_Å": -2.4, "bonded_neighbours_Å": {"O154": "P152 1.48, Mo166 2.22", "Mo166": "8 C at 1.92 to 2.54, O154 2.22"}, "bader_charges_e": {"O154": -1.53, "Mo166": 1.44}, "gap_eV": {"r²SCAN+rVV10": 1.96, "HSE06-D3(BJ)": 2.66}, "dipole_e_Å": -1.01}], "positions_Å": {"the reaction's top": "P152 6.40 2.50 17.61; O154 6.36 1.10 18.10; Mo166 6.18 -0.06 20.08; C167 7.44 -2.69 19.50; C168 7.20 -1.89 20.77; C169 5.95 -1.85 21.45; C170 4.71 -1.72 20.78; C171 4.48 -1.61 19.39; C172 5.42 -1.72 18.31; C173 6.73 -2.10 18.32; H174 8.51 -2.71 19.29; H175 7.14 -3.74 19.66; H176 8.07 -1.85 21.43; H177 5.93 -1.76 22.53; H178 3.84 -1.55 21.41; H179 3.46 -1.35 19.10; H180 5.03 -1.34 17.36; H181 7.28 -1.99 17.39; C182 3.96 1.33 19.81; O183 2.99 1.42 20.39; C184 7.95 0.69 20.46; O185 8.98 1.08 20.82; C186 5.87 0.98 21.65; O187 5.69 1.61 22.62"}, "notes_on_the_results": {"doubts": ["Its saddle wasn't followed down to the reactants and the products."]}}], "rates": {"celsius": [150, 250, 350], "gas_pressure_Pa": 10, "log10_collisions_with_a_site_per_second": [4.2, 4.1, 4.1], "the_whole_molecule": {"vibrations": "estimated", "entropy_of_adsorption_J_per_mol_K_at_250_C_and_1_bar": -192, "desorption": {"log10_prefactor_per_second_at_250_C": 17.9, "arrhenius_activation_energy_eV_at_250_C": {"r²SCAN+rVV10": 0.53, "optB88-vdW": 0.91, "HSE06-D3(BJ)": 0.6, "ωB97M-V": 0.67}, "log10_rate_constant_per_second": {"r²SCAN+rVV10": [11.6, 12.9, "at once"], "rev-vdW-DF2": [12.4, "at once", "at once"], "optB88-vdW": [7.0, 9.1, 10.5], "HSE06-D3(BJ)": [10.8, 12.1, 13.1], "ωB97M-V": [10.0, 11.5, 12.5], "spread": [5.4, null, null]}}, "log10_share_of_sites_taken_if_it_did_not_react": {"r²SCAN+rVV10": [-7.4, -8.7, -9.6], "rev-vdW-DF2": [-8.2, -9.3, -10.1], "optB88-vdW": [-2.8, -5.0, -6.4], "HSE06-D3(BJ)": [-6.6, -8.0, -9.0], "ωB97M-V": [-5.8, -7.4, -8.4], "spread": [5.4, 4.3, 3.7]}}, "reactions": [{"equation": "O–H* + Mo(cht)(CO)₃ → O–Mo(CO)₃(cht·H)*", "note": "By r²SCAN+rVV10 at 150 °C its product mostly falls back, so its rate rests on the assumed further step, and would be higher if that is quicker.", "vibrations": "estimated", "over_its_transition_state_from_the_bound_molecule": {"log10_prefactor_per_second_at_250_C": 11.6, "log10_rate_constant_per_second": {"r²SCAN+rVV10": [-1.4, 1.0, 2.7], "rev-vdW-DF2": [-2.7, 0.0, 1.9], "optB88-vdW": [-1.9, 0.7, 2.4], "HSE06-D3(BJ)": [-3.2, -0.4, 1.6], "ωB97M-V": [-3.5, -0.6, 1.3], "spread": [2.1, 1.6, 1.4]}}, "log10_rate_per_site_per_second_if_it_were_the_only_reaction": {"r²SCAN+rVV10": [-22.7, -21.4, -20.5], "rev-vdW-DF2": [-26.0, -24.1, -22.8], "optB88-vdW": [-18.6, -18.2, -17.8], "HSE06-D3(BJ)": [-24.3, -22.8, -21.7], "ωB97M-V": [-20.8, -19.9, -19.2], "spread": [7.4, 5.9, 5.0]}}, {"equation": "Mo(cht)(CO)₃ → Mo(cht)(CO)₂* + CO"}, {"equation": "[C₄H₁₀O₃P]* + Mo(cht)(CO)₃ → [C₄H₁₀O₃P]Mo(cht)(CO)₂* + CO, where the inhibitor's group is in square brackets", "vibrations": "calculated and estimated", "over_its_transition_state_from_the_bound_molecule": {"log10_prefactor_per_second_at_250_C": 13.2, "arrhenius_activation_energy_eV_at_250_C": {"r²SCAN+rVV10": 1.25, "rev-vdW-DF2": 1.24, "optB88-vdW": 1.3, "HSE06-D3(BJ)": 1.3, "ωB97M-V": 1.25}, "log10_rate_constant_per_second": {"r²SCAN+rVV10": [-1.7, 1.2, 3.1], "rev-vdW-DF2": [-1.5, 1.3, 3.2], "optB88-vdW": [-2.2, 0.7, 2.7], "HSE06-D3(BJ)": [-2.2, 0.7, 2.7], "ωB97M-V": [-1.6, 1.2, 3.2], "spread": [0.7, 0.6, 0.5]}}, "log10_reverse_rate_constant_per_second": {"r²SCAN+rVV10": [10.5, 11.0, 11.3], "rev-vdW-DF2": [10.5, 11.0, 11.4], "optB88-vdW": [10.2, 10.8, 11.2], "HSE06-D3(BJ)": [9.2, 10.0, 10.5], "ωB97M-V": [7.8, 8.8, 9.5], "spread": [2.7, 2.2, 1.9]}, "desorption_of_its_by_product": "at once", "log10_chance_that_a_colliding_molecule_reacts_before_it_leaves": {"r²SCAN+rVV10": [-13.3, -11.7, -10.5], "rev-vdW-DF2": [-14.0, -12.2, -11.0], "optB88-vdW": [-9.3, -8.4, -7.8], "HSE06-D3(BJ)": [-13.0, -11.4, -10.3], "ωB97M-V": [-11.6, -10.3, -9.4], "spread": [4.7, 3.8, 3.2]}, "log10_rate_per_site_per_second_if_it_were_the_only_reaction": {"r²SCAN+rVV10": [-9.1, -7.5, -6.4], "rev-vdW-DF2": [-9.8, -8.1, -6.9], "optB88-vdW": [-5.1, -4.3, -3.7], "HSE06-D3(BJ)": [-8.8, -7.3, -6.2], "ωB97M-V": [-7.4, -6.2, -5.3], "spread": [4.7, 3.8, 3.2]}}]}, "notes_on_the_results": {"doubts": ["D3's coefficients for Mo switch near these structures, by a step of about 0.11 eV for each such atom, so HSE06-D3(BJ)'s values are less sure."]}}, "run_times": ["annealing of the layer with the learned potential PET-MAD and D3(BJ), 2 runs (165 to 181 atoms): 1,184 to 2,043 s each on 16 vCPUs (AMD EPYC).", "search for the precursor's poses on the layer with the learned potential PET-MAD and D3(BJ), 2 runs (187 to 203 atoms): 898 to 1,021 s each on 16 vCPUs (AMD EPYC).", "search for the precursor's reaction in the layer with the learned potential PET-MAD and D3(BJ), 6 runs (187 to 203 atoms): 3,125 to 4,751 s each on 16 vCPUs (AMD EPYC, Intel Xeon).", "r²SCAN+rVV10 relaxation of a molecule in the DFT code, with the learned potential PET-MAD choosing the steps (22 atoms): 38 s on 16 vCPUs (AMD EPYC).", "r²SCAN+rVV10 single point of a molecule in the DFT code, with a search for lower electronic states (22 atoms): 77 s on 16 vCPUs (AMD EPYC).", "r²SCAN+rVV10 relaxation, with the learned potential PET-MAD choosing the steps, 29 runs (165 to 203 atoms): 26 to 742 s each on 16 vCPUs (AMD EPYC, Intel Xeon).", "anneals by molecular dynamics, and relaxations with a learned potential, and not DFT, 9 runs (187 to 203 atoms): 144 to 222 s each on one shared H100.", "r²SCAN+rVV10 single point, with a search for lower electronic states, 21 runs (165 to 203 atoms): 103 to 648 s each on 16 vCPUs (AMD EPYC, Intel Xeon).", "r²SCAN+rVV10 search for a saddle in the DFT code, with the learned potential PET-MAD choosing the steps, 10 runs (187 to 203 atoms): 176 to 1,049 s each on 16 vCPUs (AMD EPYC, Intel Xeon).", "r²SCAN+rVV10 held relaxation, with the learned potential PET-MAD choosing the steps (203 atoms): 313 s on 16 vCPUs (Intel Xeon).", "r²SCAN+rVV10 relaxation of a molecule in the DFT code, with the learned potential PET-MAD choosing the steps (2 atoms): 14 s on 8 vCPUs (AMD EPYC).", "r²SCAN+rVV10 single point of a molecule in the DFT code, with a search for lower electronic states (2 atoms): 18 s on 8 vCPUs (AMD EPYC).", "rev-vdW-DF2 single point, with a search for lower electronic states, 3 runs (165 to 201 atoms): 55 to 302 s each on 16 vCPUs (AMD EPYC, Intel Xeon).", "optB88-vdW single point, with a search for lower electronic states, 3 runs (165 to 201 atoms): 56 to 213 s each on 16 vCPUs (AMD EPYC, Intel Xeon).", "HSE06-D3(BJ) single point, with a search for lower electronic states (181 atoms): 22 s on one H200.", "ωB97M-V single point, with a search for lower electronic states (181 atoms): 36 s on one H200.", "rev-vdW-DF2 single point of a molecule in the DFT code, with a search for lower electronic states (22 atoms): 23 s on 16 vCPUs (AMD EPYC).", "optB88-vdW single point of a molecule in the DFT code, with a search for lower electronic states (22 atoms): 21 s on 16 vCPUs (AMD EPYC).", "HSE06-D3(BJ) single point of a molecule in the DFT code, with a search for lower electronic states (22 atoms): 9 s on one H200.", "ωB97M-V single point of a molecule in the DFT code, with a search for lower electronic states (22 atoms): 19 s on one H200.", "rev-vdW-DF2 single point of a molecule in the DFT code, with a search for lower electronic states (2 atoms): 12 s on 8 vCPUs (AMD EPYC).", "optB88-vdW single point of a molecule in the DFT code, with a search for lower electronic states (2 atoms): 10 s on 8 vCPUs (AMD EPYC).", "HSE06-D3(BJ) single point of a molecule in the DFT code, with a search for lower electronic states (2 atoms): 11 s on 8 vCPUs (AMD EPYC).", "ωB97M-V single point of a molecule in the DFT code, with a search for lower electronic states (2 atoms): 28 s on 8 vCPUs (AMD EPYC).", "rev-vdW-DF2 single points on 7 structures in the DFT code, with a search for lower electronic states (203 atoms): 615 s on 16 vCPUs (Intel Xeon).", "optB88-vdW single points on 7 structures in the DFT code, with a search for lower electronic states (203 atoms): 673 s on 16 vCPUs (Intel Xeon).", "HSE06-D3(BJ) single points on 7 structures in the DFT code, with a search for lower electronic states (203 atoms): 6,265 s on 16 vCPUs (Intel Xeon).", "a run of the DFT code that needed more memory (203 atoms): 1,733 s on 16 vCPUs (Intel Xeon).", "ωB97M-V single points on 7 structures in the DFT code, with a search for lower electronic states (203 atoms): 18,512 s on 32 vCPUs (Intel Xeon).", "HSE06-D3(BJ) single point, with a search for lower electronic states (165 atoms): 18 s on one H100.", "ωB97M-V single point, with a search for lower electronic states (165 atoms): 39 s on one H100.", "rev-vdW-DF2 single points on 9 structures in the DFT code, with a search for lower electronic states (187 atoms): 1,503 s on 16 vCPUs (Intel Xeon).", "optB88-vdW single points on 9 structures in the DFT code, with a search for lower electronic states (187 atoms): 1,888 s on 16 vCPUs (Intel Xeon).", "HSE06-D3(BJ) single points on 9 structures in the DFT code, with a search for lower electronic states (187 atoms): 2,039 s on 16 vCPUs (AMD EPYC).", "ωB97M-V single points on 9 structures in the DFT code, with a search for lower electronic states (187 atoms): 21,517 s on 16 vCPUs (Intel Xeon).", "r²SCAN+rVV10 force constants by finite differences in the DFT code, 4 runs (22 to 187 atoms): 254 to 1,587 s each on 16 vCPUs (AMD EPYC, Intel Xeon).", "HSE06-D3(BJ) single point, with a search for lower electronic states (201 atoms): 448 s on 16 vCPUs (Intel Xeon).", "ωB97M-V single point, with a search for lower electronic states (201 atoms): 981 s on 16 vCPUs (AMD EPYC)."]}